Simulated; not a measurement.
{"formula": "Au2InAlTe4", "space_group": "I-4", "property": "surface energy and band edges", "of": {"face": "(1 1 0)", "terminations": ["AuInTe2, with AuAlTe2 at 2.23 Å beneath it as cut", "AuAlTe2, with AuInTe2 at 2.23 Å beneath it as cut"]}, "method": {"name": "r²SCAN+rVV10 on a slab", "program": "dft"}, "notes": ["The cut breaks 3.6 Au–Te (2.72 to 2.73 Å), 1.8 Al–Te (2.64 Å) and 1.8 In–Te (2.81 Å) bonds per nm², for the two new faces together.", "The slab's two sides differ, so its energy and stress are their means, and any pair of numbers is in the order of the terminations.", "The slab is bare and stoichiometric. A learned potential (PET-OMat) chose its cut and starting positions, from which r²SCAN+rVV10 relaxed it, with its middle held.", "The values leave out spin–orbit coupling.", "The remaining notes are on the crystal's structure and ground state.", "The ground state's two gaps alone don't show whether spin–orbit coupling has inverted the bands.", "Without spin–orbit coupling, a narrow gap in r²SCAN+rVV10 of a compound of Sb, Te, Hg or Tl can be too wide as well as too narrow.", "With spin–orbit coupling a gap in r²SCAN+rVV10 is usually too narrow, unless the bands are inverted, so it needn't be nearer the real one than the gap without."], "caution": "Some of these results are doubtful; see the notes after them.", "structure": {"cell": {"a": 6.312, "c": 12.503}, "sites": [["Au", "2a", 0, 0, 0], ["Au", "2c", 0, 0.5, 0.25], ["In", "2b", 0, 0, 0.5], ["Al", "2d", 0, 0.5, 0.75], ["Te", "8g", 0.2375, 0.2502, 0.8694]], "relaxed_in": "r²SCAN+rVV10", "starting_structure": "a calculated one from the Open Quantum Materials Database", "slab": {"atoms": 40, "thickness_A": 22.3, "surface_cell": {"a": 7.68, "b": 7.68, "gamma": 109.0}}}, "values": {"mean_surface_energy_J_per_m2": null, "ionisation_energy_eV": null, "electron_affinity_eV": null}, "ground_state": {"method": "r²SCAN+rVV10", "program": "dft", "energy_above_hull_meV_per_atom": 46, "magnetic_order": "none"}, "notes_on_the_results": {"notes": ["More than 3.5 Å below the face, neighbouring atoms move 0.6 Å against each other as the slab relaxes, so it may no longer be a piece of this crystal. So its figures are unreliable, and none is given as a value."], "on_the_method": {"known_error": "None applies, since it gives no value."}}, "run_times": {"this_property": ["The learned potential PET-OMat, first guess at the structure, which DFT may not use (8 atoms): 7 s on 4 vCPUs (Intel Xeon).", "The learned potential PET-OMat, screening and relaxations of candidate slabs, 4 runs (at most 128 atoms): from 27 s (1 face) to 5.1 min (14 faces) on 16 vCPUs, summing to 8.2 min.", "r²SCAN+rVV10 single point, 22 runs: from 11 s (8 atoms, 160 k-points) to 7.0 min (64 atoms, 10 k-points, cell with vacuum) on 16 vCPUs, summing to 39 min.", "r²SCAN+rVV10 single point, 3 runs (8 atoms): from 25 s (128 k-points) to 40 s (160 k-points) on 4 vCPUs (Intel Xeon), summing to 98 s.", "r²SCAN+rVV10 relaxation in a fixed cell, 7 runs (cell with vacuum): from 38 s (24 atoms, 12 k-points, 6 steps) to 6.3 min (64 atoms, 8 k-points, 9 steps) on 16 vCPUs, summing to 14 min.", "r²SCAN+rVV10 single point with band energies, 3 runs (cell with vacuum): from 71 s (32 atoms, 20 k-points, bands at 20 k-points) to 4.3 min (40 atoms, 16 k-points, bands at 20 k-points) on 16 vCPUs, summing to 9.4 min.", "r²SCAN+rVV10 single point with band energies (8 atoms, 75 k-points, bands at 1 k-point): 15 s on 4 vCPUs (Intel Xeon).", "HSE06 single point, 2 runs: 18 s (8 atoms, 75 k-points) and 1.9 min (40 atoms, 3 k-points, cell with vacuum) on 16 vCPUs.", "HSE06 single point with band energies (8 atoms, 75 k-points, bands at 3 k-points): 53 s on 16 vCPUs (AMD EPYC).", "Together these used 20 vCPU-hours.", "These runs were for 7 cuts of its faces together."]}}